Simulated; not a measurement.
{"formula": "CrFe14Ir", "space_group": "Cmmm", "property": "magnetocrystalline anisotropy and orbital moments", "method": {"name": "r²SCAN with spin–orbit coupling, in the projected form, by second variation, summed by tetrahedra, without the spins' canting", "program": "dft", "known_error": "On 20 ferromagnetic metals in our tests, given their measured structures and orders, it had the measured easy direction for 16 and the anisotropy constant within a factor of two for 10, but another order can reverse its sign. r²SCAN has no unique form for spins that can tilt. On 60 random magnets with small cells, in the DFT code but with smearing, older PAW data and coarser k-meshes, the spin–orbit part in its multicollinear form, which we trust less, differed from the projected form's by a median of 21%, and had the other sign for 6."}, "notes": ["These values belong to the calculated collinear order, which may well not be the real one, and another order would have others.", "The anisotropy field is 2K/M, the magnetic hardness is √(K/μ₀M²), and the bound on the energy product is for a coercivity as large as that field.", "With so heavy an element, second variation can be a third off a self-consistent result.", "The anisotropy is for 0 K, and includes the dipolar energy. We haven't tested the orbital moments against measurements.", "The remaining notes are on the crystal's structure and ground state.", "r²SCAN puts the magnetic metals Cr, Fe and Co too low in energy beside many of their compounds, so one that has been made can seem unstable, most of all where that element is among its competing phases.", "The magnetic orders were compared without spin–orbit coupling, which is strong on Ir, and can change which is lowest.", "r²SCAN can give a metal moments that are too large, or that the real one lacks, and can choose the wrong order."], "values": {"anisotropy_constant_MJ_per_m3": 0.14, "anisotropy_energy_meV_per_magnetic_atom": 0.011, "easy_axis": "b", "hard_axis": "a", "direction_is_clear_of_the_k_point_error": true, "anisotropy_field_T": 0.16, "magnetic_hardness_parameter": 0.2, "bound_on_the_energy_product_kJ_per_m3": 254, "spin_magnetisation_T": 2.12, "orbital_moments_μB": {"spins along b": {"Cr": -0.005, "Fe1": 0.049, "Fe2": 0.05, "Fe3": 0.056, "Fe4": 0.05, "Fe5": 0.051, "Fe6": 0.057, "Ir": 0.071}, "spins along c": {"Cr": -0.006, "Fe1": 0.046, "Fe2": 0.05, "Fe3": 0.073, "Fe4": 0.052, "Fe5": 0.052, "Fe6": 0.053, "Ir": 0.074}}}, "structure": {"cell": {"a": 5.723, "b": 8.253, "c": 8.155}, "sites": [["Cr", "2a", 0, 0, 0], ["Fe", "2c", 0.5, 0, 0.5], ["Fe", "2d", 0, 0, 0.5], ["Fe", "4e", 0.25, 0.25, 0], ["Fe", "4f", 0.25, 0.25, 0.5], ["Fe", "8n", 0, 0.2498, 0.251], ["Fe", "8o", 0.2498, 0, 0.2574], ["Ir", "2b", 0.5, 0, 0]], "relaxed_in": "r²SCAN", "starting_structure": "a calculated one from the Alexandria database"}, "ground_state": {"method": "r²SCAN", "program": "dft", "energy_above_hull_meV_per_atom": 14, "magnetic_order": "ferrimagnetic"}, "notes_on_the_results": {"notes": ["In the calculated order, spins are parallel out to 2.48 Å, and opposed in all of the Cr–Fe3 pairs at 2.51 Å and in none of the Fe1–Fe4 pairs at 2.51 Å. An element's sites are numbered as they come in the structure. The real crystal's pattern can be another.", "Spin–orbit coupling is added to the collinear state by second variation. In r²SCAN the spin moments within atomic spheres are Cr −2.79, Fe1 2.77, Fe2 2.74, Fe3 2.82, Fe4 2.85, Fe5 2.76, Fe6 2.83, Ir 0.70 μB. The magnetic atoms are taken to be those of Cr, Fe1, Fe2, Fe3, Fe4, Fe5 and Fe6.", "The easiest direction is b. Spins along c cost 0.0110 meV per magnetic atom more, and along a, the hardest, 0.1486. The barrier between the first two is K = 0.138 MJ/m³, to within about 0.028 from the k-points and how they are summed.", "In meV per magnetic atom, the energy along c less that along b is made of +0.0056 from spin–orbit coupling in second variation with smearing, +0.0001 from removing the smearing and +0.0054 from the dipolar fields between the atoms (without a sample's shape). Half the change in each element's spin–orbit energy is Cr −0.0014, Fe −0.0082, Ir +0.0101. That splits what two elements cause together equally between them, and would add up to the first part if second order were exact. Here the shares add up to +0.0005, which is far from it, so they are at best a rough guide to which element causes the anisotropy.", "Orbital moments are means over a site's atoms, projected on orthogonalised (Löwdin) atomic orbitals, in second variation, and positive where parallel to the atom's spin.", "The dipolar part is summed over the spin density of the run without spin–orbit coupling. It leaves out each atom's field on itself, taking an atom to be all the points that lie nearest to it. With touching spheres as the atoms, it would be +0.0053 meV per magnetic atom, in place of +0.0054.", "In its projected form, r²SCAN sees the spin density only along the direction that is being tested, so a tilt of the spins away from that direction has no exchange field. Symmetry lets the spins cant when they lie along some of these directions. The projected form leaves out the energy of that canting, which can exceed the whole anisotropy, and reverse its sign.", "The finest k-mesh has 6,912 points. The directions' energies are summed on it by tetrahedra, which have no smearing but converge more slowly with the k-mesh. The density, the spin and orbital moments and the elements' shares have a Gaussian smearing of 0.1 eV. The PAW data and the cutoff, of 627 eV, are the defaults of the DFT code."]}, "run_times": {"this_property": ["r²SCAN single point (16 atoms, 256 k-points, spin-polarised): 2.6 min on 8 vCPUs (Intel Xeon).", "NumPy and SciPy, dipolar sum over the spin density: 17 s on 8 vCPUs (Intel Xeon).", "r²SCAN single point with force-theorem magnetic anisotropy, continued from the converged state, 2 runs (16 atoms, 256 k-points, spin-polarised): 20 min (2,048-point k-mesh for the non-self-consistent bands) and 37 min (6,912-point k-mesh for the non-self-consistent bands) on 8 vCPUs (Intel Xeon).", "Together these used 8.0 vCPU-hours."]}}